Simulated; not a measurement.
{"formula": "TlEr2Cu3S5", "space_group": "Cmcm", "property": "band gap under pressure", "method": {"name": "r²SCAN, from cells of slightly less and more volume with the shape and atoms relaxed, at 0 K", "program": "our DFT code", "known_error": "In our tests of r²SCAN on nine mostly stiff crystals without moments, the gap's dE/d ln V was on average 1.0 eV from the measured one and its dE/dP 7 meV per GPa, though a soft crystal's error per GPa can be many times that; none of those tests used our PAW files with 4f in the core."}, "notes": ["With 4f held in the core, the band edges are those of the other electrons, and the real crystal may have a 4f level between them.", "The slopes leave out spin–orbit coupling, which can change them.", "The remaining notes are on the crystal's structure and ground state.", "Er is calculated as trivalent, with its 4f electrons held in the core, so their moment and levels are left out. Its PAW file is pslibrary's, regenerated with an added f projector that was set by agreement with VASP.", "r²SCAN puts Cu's and Ag's filled d levels too high, so such a compound's gap is typically 0.6 to 1.1 eV too narrow, and can close.", "The ground state's values with spin–orbit coupling are our DFT code's without it, plus the changes that VASP finds in r²SCAN, since our DFT code can't add it with our PAW files that hold 4f electrons in the core."], "caution": "Some of these results are doubtful; see the notes after them.", "structure": {"cell": {"a": 3.896, "b": 13.742, "c": 16.3}, "sites": [["Tl", "4c", 0, 0.0697, 0.25], ["Er", "8f", 0, 0.1922, 0.5935], ["Cu", "4c", 0, 0.3527, 0.25], ["Cu", "8f", 0, 0.4172, 0.5376], ["S", "4c", 0, 0.7606, 0.25], ["S", "8f", 0, 0.1673, 0.0699], ["S", "8f", 0, 0.4386, 0.1143]], "relaxed_in": "r²SCAN", "starting_structure": "a calculated one from the Materials Project"}, "values": {"gap_slope_with_pressure_meV_per_GPa": null, "gap_slope_with_log_volume_eV": null, "least_direct_gap_slope_with_log_volume_eV": 1.47, "hydrostatic_bulk_modulus_GPa": 65.0}, "ground_state": {"method": "r²SCAN", "program": "our DFT code", "energy_above_hull_meV_per_atom": 0, "band_gap_eV": 1.65, "band_gap_with_spin_orbit_eV": 1.55, "magnetic_order_without_4f_moments": "none"}, "notes_on_the_results": {"notes": ["With 2% less and more volume (steps of 0.02 in ln V), and the shape and atoms relaxed, the pressure changes by +1.36 and −1.24 GPa, which is a bulk modulus of 65.0 GPa. Each 1% of volume changes a by 0.29%, b by 0.33% and c by 0.38%.", "The r²SCAN gap changes by −32 meV when squeezed and by +12 meV when stretched. Those make no single slope, as the bottom of the conduction bands moves to another k-point when stretched. The squeezed side alone gives a dE/d ln V of 1.61 eV and the stretched side 0.61, and neither counts as a result.", "The least direct gap changes by −30 meV when squeezed and by +29 meV when stretched, so its dE/d ln V is 1.47 eV and its dE/dP is −22.6 meV per GPa."]}, "run_times": {"this_property": ["Our DFT code, r²SCAN relaxation in a fixed cell, 6 runs (22 atoms, 96 k-points): from 22 s (2 steps) to 42 s (5 steps) on 16 vCPUs, summing to 3.4 min.", "Our DFT code, r²SCAN single point with band energies, 3 runs (22 atoms, 24 k-points, bands at 32 k-points): 7 to 13 s each on 16 vCPUs, summing to 31 s.", "Together these used 63 vCPU-minutes."]}}